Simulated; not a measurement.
{"material": "amorphous SiO₂/largely crystalline HfO₂ with an oxide layer of 75% Dy and 25% B", "family": "dipole layers between amorphous silica and largely crystalline hafnia", "design": {"dopant": "Dy", "codopant": "B", "share": 25}, "added_cations_1e14_per_cm2": {"B": 1.81, "Dy": 5.44}, "method": "Learned potentials made this structure. NEP89 quenched the two films, and PET-MAD relaxed them, and then, with every mass set to 25 u, melted the middle of the stack at 5000 K, held it at 3200 K for 4.5 ps, cooled it to 1400 K in 9 ps and then to 100 K, and relaxed it. r²SCAN in our DFT code at 500 eV (PAW, Γ point, dipole correction) then relaxed it for up to 12 steps, towards 0.12 eV/Å. Atoms tagged 0 stayed where the potentials put them, and those tagged 2 moved as one body. The undoped stacks' and crystalline oxides' values were calculated beforehand in our DFT code, with the same PAW files. A threshold shift is the vacuum step of a blank, which is the same stack with a layer of HfO₂, less this stack's. The learned potential is poor for open 4f shells, so it melted Y in place of Dy, and only the DFT relaxation tells the two apart. There Dy is trivalent, with its 4f electrons held in the core, so their levels are left out of the gap.", "check_against_measurements": "This method missed its check: for six elements, differences between mean shifts were 0.32 V off, where 0.25 was allowed and predicting no change gives 0.44. That supports a large change's direction, and not its size. The other quantities are unchecked. No measured shift was compared for B. Measured with Dy alone, in other stacks: about −0.25 V from a 1 nm cap, of which an unknown share reached the interface (Van Elshocht et al., Journal of Vacuum Science and Technology B 27, 209, 2009).", "limits": "There is no silicon channel, gate metal or fixed charge, and the layer was put at the interface by hand. The potentials have no explicit long-range electrostatics. PET-MAD's energies favour large dipoles more than r²SCAN's do, so it probably exaggerates differences between layers. The slab's free faces can set its gap. The melt's height is fixed by an assumed volume for each oxide, which the added thickness mostly repeats.", "note": "This is one small glass. Its step scatters from glass to glass by 0.6 to 1.2 V, depending on the layer, so only the mean of many is a prediction. A state's shares are as our DFT code divides it among the atoms, and another division would give other shares.", "caution": "Some of these results are doubtful; see the notes after them.", "zero_of_the_shifts": "The blank only adds HfO₂ to HfO₂, which should shift nothing, yet its vacuum step lies 0.26 ± 0.05 V from that of the stack with no layer, for an unknown cause. So the zero of these shifts is unsure by about that much, and those from the blank were mostly more negative than the measured ones. This layer's mean shift is negative from the blank and positive from the stack with no layer, so the calculation doesn't show which way it moves a threshold.", "threshold_shift_of_all_cells_V": {"mean": -0.259, "standard_error": 0.069, "cells": 128, "mean_from_the_stack_with_no_layer": 0.006}, "r2SCAN": {"vacuum_step_hafnia_less_silica_eV": -1.684, "slab_gap_eV": 4.339, "highest_filled_state_shares": {"O": 0.93, "Si": 0.0, "Hf": 0.04, "Dy": 0.01, "B": 0.0}, "lowest_empty_state_shares": {"O": 0.42, "Si": 0.0, "Hf": 0.58, "Dy": 0.01, "B": 0.0}, "threshold_shift_V": 0.668, "largest_force_left_eV_per_angstrom": 0.089, "dopants": {"B": {"effective_coordination_number": 2.99, "oxygen_bond_angstrom": 1.378, "share_of_its_oxygens_on_Si": 0.17, "share_of_its_oxygens_on_Hf": 0.67}, "Dy": {"effective_coordination_number": 5.38, "oxygen_bond_angstrom": 2.256, "share_of_its_oxygens_on_Si": 0.23, "share_of_its_oxygens_on_Hf": 0.77}}, "Si_O_Si_bridges": 44, "oxygens_on_one_Si": 8, "O_O_bonds": 0}, "structure_from_the_learned_potentials": {"cell_angstrom": [10.5, 10.5, 29.0], "elements": "O Si O O O Si Si Si Si O O Si O O O O Si O O O O O O Si O Si O O O O O Si O O O O Si O O Si O O Si O Si Si O O O Si Si Si Si O Si Si O Si O O O Si Si O O O O O O O O O O Hf O O O Hf Hf Hf O O O Hf O O O O Hf Hf Hf Hf O Hf Hf O O O O O Hf Hf O O O Hf Hf Hf O O O O O O O Hf O O O O O O O Hf O O Hf Hf Hf O O Hf O O O O Hf O O O O O O Hf Dy O O O O O B Dy Dy O O Dy B O O Dy O O O Dy", "tags": "10011101111111000001100011010111011110101011100001010001110100000111000122221112212121111111212211222121222122221112111221121212211122112211221211111111111111111111", "positions_angstrom": [[2.146, 10.055, 11.92], [4.524, 10.298, 5.789], [1.972, 4.996, 6.335], [3.616, 0.144, 9.875], [4.649, 3.817, 10.569], [3.668, 3.462, 11.803], [3.104, 3.962, 6.905], [1.048, 8.906, 11.74], [6.881, 0.056, 13.533], [0.949, 8.592, 10.151], [5.634, 3.399, 16.08], [10.422, 0.888, 12.622], [4.481, 9.955, 12.492], [6.96, 0.36, 11.892], [4.598, 0.019, 7.427], [3.506, 0.895, 5.126], [0.924, 6.164, 6.8], [7.426, 4.479, 6.182], [9.435, 8.549, 8.499], [1.264, 7.621, 12.636], [5.867, 1.161, 14.24], [1.912, 10.171, 6.731], [0.801, 6.593, 8.37], [9.848, 1.529, 6.133], [10.266, 9.788, 12.336], [0.706, 3.38, 11.622], [3.828, 8.836, 5.565], [7.728, 2.505, 10.169], [4.62, 3.964, 6.238], [2.185, 3.976, 11.357], [4.975, 6.25, 9.601], [10.457, 7.596, 9.339], [3.237, 8.404, 8.084], [4.124, 3.96, 13.252], [5.291, 6.478, 19.529], [5.181, 7.06, 16.346], [3.501, 0.271, 11.497], [7.57, 10.186, 7.382], [0.098, 3.923, 13.026], [2.565, 8.672, 6.609], [9.049, 1.588, 12.154], [9.697, 3.078, 6.54], [8.341, 6.481, 11.358], [7.185, 7.413, 10.682], [5.606, 7.499, 10.401], [2.15, 1.126, 6.009], [9.974, 0.565, 7.447], [9.91, 5.659, 6.416], [6.497, 2.114, 6.77], [4.74, 4.706, 9.228], [7.138, 0.727, 6.199], [8.057, 1.118, 10.953], [8.919, 4.444, 6.888], [8.658, 4.427, 8.507], [4.135, 9.626, 8.712], [8.612, 3.878, 10.026], [5.326, 8.826, 9.504], [4.958, 8.542, 13.121], [6.092, 4.233, 8.384], [3.664, 1.803, 12.007], [2.488, 2.455, 6.905], [8.942, 10.105, 8.265], [6.124, 3.7, 6.841], [1.508, 7.546, 6.126], [8.492, 1.073, 5.354], [7.923, 4.937, 11.031], [8.656, 0.149, 9.787], [9.67, 6.746, 10.449], [3.309, 4.565, 8.371], [6.03, 0.002, 5.253], [0.724, 1.404, 5.276], [4.914, 7.506, 11.885], [3.611, 2.705, 22.056], [5.361, 3.822, 22.337], [0.114, 5.232, 21.855], [5.354, 5.193, 23.806], [10.206, 9.743, 17.977], [7.02, 0.239, 19.622], [7.155, 5.389, 19.71], [7.114, 1.239, 23.447], [7.111, 10.482, 21.865], [8.698, 1.288, 19.942], [1.86, 10.443, 23.819], [5.338, 2.813, 18.19], [7.108, 7.956, 22.048], [10.486, 7.052, 18.151], [2.654, 1.0, 18.644], [0.186, 8.74, 15.585], [8.848, 8.06, 18.597], [3.68, 10.261, 19.764], [0.181, 5.496, 19.643], [10.413, 3.512, 14.927], [3.599, 5.233, 21.856], [9.168, 2.733, 18.518], [8.864, 3.821, 22.34], [8.857, 5.195, 23.807], [3.765, 4.144, 18.036], [0.967, 1.769, 11.745], [8.866, 10.443, 23.817], [5.361, 10.444, 23.82], [5.358, 9.074, 22.347], [3.573, 5.162, 19.749], [3.608, 10.481, 21.863], [3.791, 8.948, 18.163], [0.113, 2.706, 22.058], [3.604, 6.484, 23.441], [1.861, 3.823, 22.344], [0.032, 0.195, 19.772], [0.112, 10.483, 21.859], [0.107, 7.957, 22.051], [5.365, 2.386, 23.867], [1.853, 7.636, 23.871], [8.871, 4.069, 20.143], [5.41, 3.959, 20.132], [5.205, 1.215, 19.546], [3.612, 1.236, 23.447], [7.081, 4.155, 18.108], [0.36, 1.907, 18.989], [5.465, 9.209, 20.175], [1.864, 2.385, 23.874], [5.359, 7.633, 23.869], [2.192, 6.344, 18.884], [4.051, 1.518, 16.857], [7.106, 6.486, 23.436], [1.987, 0.242, 16.505], [7.104, 5.232, 21.852], [5.555, 7.972, 18.239], [8.859, 9.074, 22.343], [0.113, 1.234, 23.447], [7.157, 1.629, 17.929], [1.822, 4.242, 20.284], [0.058, 0.162, 15.924], [7.115, 2.707, 22.053], [8.854, 7.636, 23.868], [7.12, 9.294, 18.154], [10.478, 4.348, 18.056], [1.857, 9.074, 22.344], [3.606, 7.956, 22.057], [4.1, 7.918, 14.357], [0.278, 5.405, 15.416], [1.858, 5.194, 23.818], [8.862, 2.386, 23.874], [8.855, 9.293, 20.206], [0.107, 6.488, 23.441], [10.378, 7.109, 14.104], [10.179, 3.664, 10.413], [8.201, 0.233, 14.5], [1.778, 9.444, 20.152], [8.829, 6.591, 20.011], [8.625, 6.729, 12.912], [4.018, 7.317, 15.586], [6.864, 5.215, 16.177], [1.91, 4.959, 16.86], [9.594, 1.931, 16.522], [0.262, 1.224, 14.19], [4.031, 2.427, 14.736], [2.893, 0.954, 17.311], [1.876, 3.229, 15.543], [2.796, 6.977, 16.116], [7.423, 1.926, 15.697], [6.411, 8.987, 13.698], [7.357, 6.74, 17.911], [8.346, 3.917, 15.275], [1.677, 8.323, 17.573]]}, "structure_after_r2SCAN": {"cell_angstrom": [10.5, 10.5, 29.0], "elements": "O Si O O O Si Si Si Si O O Si O O O O Si O O O O O O Si O Si O O O O O Si O O O O Si O O Si O O Si O Si Si O O O Si Si Si Si O Si Si O Si O O O Si Si O O O O O O O O O O Hf O O O Hf Hf Hf O O O Hf O O O O Hf Hf Hf Hf O Hf Hf O O O O O Hf Hf O O O Hf Hf Hf O O O O O O O Hf O O O O O O O Hf O O Hf Hf Hf O O Hf O O O O Hf O O O O O O Hf Dy O O O O O B Dy Dy O O Dy B O O Dy O O O Dy", "tags": "10011101111111000001100011010111011110101011100001010001110100000111000122221112212121111111212211222121222122221112111221121212211122112211221211111111111111111111", "positions_angstrom": [[2.208, 10.04, 11.985], [4.524, 10.298, 5.789], [1.972, 4.996, 6.335], [3.564, 0.164, 9.83], [4.715, 3.818, 10.534], [3.675, 3.489, 11.714], [3.104, 3.962, 6.905], [1.122, 8.895, 11.653], [6.955, -0.033, 13.47], [1.029, 8.638, 10.057], [5.556, 3.358, 15.758], [10.509, 0.869, 12.402], [4.603, 9.961, 12.292], [7.065, 0.281, 11.855], [4.598, 0.019, 7.427], [3.506, 0.895, 5.126], [0.924, 6.164, 6.8], [7.426, 4.479, 6.182], [9.435, 8.549, 8.499], [1.322, 7.573, 12.482], [5.918, 1.06, 14.123], [1.912, 10.171, 6.731], [0.801, 6.593, 8.37], [9.848, 1.529, 6.133], [10.303, 9.767, 12.171], [0.755, 3.327, 11.401], [3.828, 8.836, 5.565], [7.697, 2.496, 10.155], [4.62, 3.964, 6.238], [2.223, 3.946, 11.156], [4.949, 6.271, 9.523], [10.49, 7.624, 9.321], [3.237, 8.404, 8.084], [4.074, 4.022, 13.157], [5.229, 6.48, 19.153], [5.047, 6.982, 16.019], [3.514, 0.286, 11.445], [7.57, 10.186, 7.382], [0.158, 3.865, 12.797], [2.565, 8.672, 6.609], [9.109, 1.597, 12.07], [9.697, 3.078, 6.54], [8.348, 6.486, 11.271], [7.227, 7.368, 10.491], [5.639, 7.488, 10.307], [2.15, 1.126, 6.009], [9.974, 0.565, 7.447], [9.91, 5.659, 6.416], [6.497, 2.114, 6.77], [4.743, 4.717, 9.196], [7.138, 0.727, 6.199], [8.084, 1.114, 10.91], [8.919, 4.444, 6.888], [8.658, 4.427, 8.507], [4.135, 9.626, 8.712], [8.612, 3.846, 9.992], [5.338, 8.857, 9.494], [4.992, 8.558, 12.983], [6.092, 4.233, 8.384], [3.672, 1.818, 11.994], [2.488, 2.455, 6.905], [8.942, 10.105, 8.265], [6.124, 3.7, 6.841], [1.508, 7.546, 6.126], [8.492, 1.073, 5.354], [7.989, 4.916, 11.02], [8.699, 0.158, 9.768], [9.734, 6.785, 10.466], [3.309, 4.565, 8.371], [6.03, 0.002, 5.253], [0.724, 1.404, 5.276], [5.009, 7.461, 11.813], [3.52, 2.697, 21.658], [5.27, 3.814, 21.939], [0.023, 5.224, 21.457], [5.264, 5.185, 23.408], [10.069, 9.792, 17.591], [6.939, 0.234, 19.243], [7.082, 5.392, 19.314], [7.023, 1.231, 23.048], [7.021, 10.474, 21.466], [8.633, 1.26, 19.568], [1.769, 10.434, 23.42], [5.228, 2.811, 17.857], [7.018, 7.948, 21.649], [10.431, 7.103, 17.804], [2.426, 0.866, 18.287], [0.086, 8.656, 15.304], [8.763, 8.067, 18.206], [3.587, 10.217, 19.366], [0.14, 5.552, 19.271], [10.395, 3.445, 14.69], [3.508, 5.225, 21.457], [9.123, 2.758, 18.215], [8.774, 3.812, 21.942], [8.767, 5.187, 23.409], [3.698, 4.165, 17.671], [1.013, 1.705, 11.444], [8.776, 10.435, 23.418], [5.271, 10.435, 23.422], [5.268, 9.065, 21.949], [3.503, 5.193, 19.37], [3.517, 10.473, 21.465], [3.726, 8.936, 17.75], [0.023, 2.698, 21.659], [3.514, 6.476, 23.042], [1.771, 3.815, 21.945], [-0.019, 0.203, 19.383], [0.022, 10.475, 21.461], [0.016, 7.949, 21.652], [5.274, 2.378, 23.468], [1.763, 7.628, 23.472], [8.758, 4.073, 19.78], [5.325, 3.945, 19.746], [5.078, 1.184, 19.163], [3.522, 1.228, 23.048], [6.99, 4.167, 17.717], [0.299, 1.985, 18.753], [5.384, 9.184, 19.778], [1.773, 2.377, 23.476], [5.268, 7.625, 23.47], [2.126, 6.375, 18.528], [3.873, 1.507, 16.585], [7.015, 6.478, 23.038], [1.811, 0.208, 16.12], [7.013, 5.224, 21.453], [5.485, 7.972, 17.858], [8.768, 9.066, 21.945], [0.022, 1.226, 23.049], [7.065, 1.646, 17.623], [1.751, 4.262, 19.892], [-0.216, 0.08, 15.54], [7.024, 2.698, 21.655], [8.764, 7.627, 23.469], [7.033, 9.309, 17.763], [10.405, 4.387, 17.722], [1.766, 9.066, 21.946], [3.516, 7.948, 21.658], [3.996, 8.061, 14.151], [0.232, 5.336, 15.146], [1.767, 5.186, 23.419], [8.772, 2.378, 23.475], [8.779, 9.286, 19.816], [0.016, 6.479, 23.042], [10.375, 7.019, 13.878], [10.198, 3.598, 10.236], [8.295, 0.141, 14.451], [1.687, 9.372, 19.777], [8.736, 6.597, 19.613], [8.521, 6.776, 12.831], [3.896, 7.321, 15.294], [6.759, 5.225, 15.793], [1.865, 4.972, 16.545], [9.557, 1.965, 16.225], [0.343, 1.236, 13.948], [3.953, 2.352, 14.503], [2.684, 0.913, 16.945], [1.856, 3.206, 15.284], [2.66, 6.971, 15.763], [7.386, 2.009, 15.466], [6.437, 8.926, 13.641], [7.278, 6.748, 17.501], [8.287, 3.936, 14.953], [1.585, 8.394, 17.174]]}, "notes_on_the_results": {"known_limit": "Where our DFT code holds a lanthanide's 4f shell in the core, it uses pslibrary's PAW files with an added f projector. That projector was set by agreement with VASP, so a repeat in VASP isn't wholly independent. "}, "run_times": ["melt and quench of 2 cells with the learned potential PET-MAD, 64 runs (164 atoms): 3,274 to 5,510 s each on 4 vCPUs (AMD EPYC).", "r²SCAN relaxation in our DFT code, 128 runs (164 atoms): 138 to 979 s each on 16 vCPUs (AMD EPYC, Intel Xeon).", "HSE06 single point in our DFT code, 4 runs (164 atoms): 504 to 807 s each on 16 vCPUs (AMD EPYC)."]}